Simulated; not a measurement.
{"formula": "BaYbMnSe3", "space_group": "Cmcm", "property": "relaxed structure and formation energy", "method": {"name": "r²SCAN+rVV10", "program": "dft", "known_error": "On compounds with a large volume per atom in our tests, it missed measured formation enthalpies by 0.06 eV per atom and volumes by 1.7% on average. Its competing phases and elements may have used any of our builds. Put on one zero, their energies agreed within 0.13 meV per atom in nine of ten, but about one magnetic run in fifty ended in another state."}, "notes": ["A learned potential took the relaxation's first steps, and DFT finished it. No distortion of lower symmetry was looked for, except any that an order of spins or orbitals brings, so the crystal may be unstable against one.", "The hull is built from a list of measured and predicted phases of these elements, in the same method. Most of those were relaxed by a learned potential and then loosely by DFT, which in a few left the potential's cell as it was.", "In our tests the cohesive energies of 22 transition metals missed by 0.4 eV per atom on average, and a compound carries its elements' errors in proportion.", "A label such as Se1 counts that element's sites, in the structure's order.", "The formation energy is relative to bcc Ba, fcc Yb, antiferromagnetic δ-Mn (lower in r²SCAN+rVV10 than its usual form) and trigonal Se.", "Our list of phases has no other structure of this formula, so none was compared.", "r²SCAN binds trivalent Yb too weakly, by about 0.6 eV for each Yb atom beyond its usual error, and divalent YbCl₂ by 0.4, in our tests against measurement.", "r²SCAN+rVV10 can give a metal moments that are too large, or that the real one lacks, and can choose the wrong order."], "caution": "Some of these results are doubtful; see the notes after them.", "structure": {"cell": {"a": 4.239, "b": 14.118, "c": 10.73}, "sites": [["Ba", "4c", 0, 0.2526, 0.25], ["Yb", "4a", 0, 0, 0], ["Mn", "4c", 0, 0.531, 0.25], ["Se", "4c", 0, 0.9303, 0.25], ["Se", "8f", 0, 0.3647, 0.5635]], "relaxed_in": "r²SCAN+rVV10", "before_relaxation": {"source": "a calculated one from the Open Quantum Materials Database", "space_group": "Cmcm", "cell": {"a": 4.293, "b": 14.256, "c": 10.998}, "sites": [["Ba", "4c", 0, 0.2512, 0.25], ["Yb", "4a", 0, 0, 0], ["Mn", "4c", 0, 0.5316, 0.25], ["Se", "4c", 0, 0.9303, 0.25], ["Se", "8f", 0, 0.3653, 0.5684]]}}, "values": {"formation_energy_eV_per_atom": -1.881, "energy_above_hull_meV_per_atom": 10, "cohesive_energy_eV_per_atom": 4.55, "band_gap_eV": 0.0, "states_at_fermi_level_per_eV_per_atom": 0.17, "unenhanced_sommerfeld_coefficient_mJ_per_K2_per_mol_of_atoms": 0.4, "density_g_per_cm3": 6.23, "volume_Å3_per_atom": 26.75, "magnetic_order": "antiferromagnetic", "kind_of_order_is_decided_in_this_method": true, "net_moment_μB_per_formula_unit": 0.0, "formation_energy_with_spin_orbit_eV_per_atom": -1.874, "band_gap_with_spin_orbit_eV": 0.0, "states_at_fermi_level_with_spin_orbit_per_eV_per_atom": null, "dimensions_of_bonding": 3, "is_polar": false, "nearest_neighbours_Å": {"Mn–Se": 2.48, "Yb–Se": 2.86, "Ba–Se": 3.28}, "neighbours": {"Ba": "8 Se (2 at 3.28, 4 at 3.35 and 2 at 3.72 Å)", "Yb": "6 Se (2 at 2.86 and 4 at 2.93 Å) [YbSe₆ octahedron]", "Mn": "4 Se (2 at 2.48 and 2 at 2.55 Å) [MnSe₄ tetrahedron]", "Se1": "2 Mn at 2.55 Å (112° apart), 2 Yb at 2.86 Å and 2 Ba at 3.28 Å", "Se2": "1 Mn at 2.48 Å, 2 Yb at 2.93 Å and 3 Ba (2 at 3.35 and 1 at 3.72 Å)"}, "shortest_distances_of_other_pairs_Å": {"Yb–Mn": 3.45, "Ba–Mn": 3.78}, "lowest_mixture_of_other_formulas": [{"formula": "Ba2MnSe3", "space_group": "Pnma", "share_of_atoms": 0.5, "formation_energy_eV_per_atom": -1.942, "structure_is_from": "the Materials Project"}, {"formula": "YbSe", "space_group": "Fm-3m", "share_of_atoms": 0.333, "formation_energy_eV_per_atom": -2.295, "structure_is_from": "the Materials Project"}, {"formula": "MnSe", "space_group": "P6_3/mmc", "share_of_atoms": 0.167, "formation_energy_eV_per_atom": -0.93, "structure_is_from": "the Materials Project"}], "energy_above_that_mixture_meV_per_atom": 10}, "notes_on_the_results": {"notes": ["The values with spin–orbit coupling rest on a further run, with no atom moved and the spins started along c. All the others leave it out. The states vary steeply with energy near the Fermi level, so their average can be far from the density at that level itself.", "The states at the Fermi level are averaged over about 0.1 eV. Its bands overlap so little that this average may be what gives it most of them, so they and the Sommerfeld coefficient are only rough.", "Through its 8 Se, Ba shares faces with 2 Ba, edges with 4 Ba, 6 Yb and 3 Mn, and corners with 4 Yb and 4 Mn. Through its 6 Se, Yb shares edges with 6 Ba, 2 Yb and 4 Mn, and corners with 4 Ba and 2 Yb (Yb–Se–Yb 140°). Through its 4 Se, Mn shares edges with 3 Ba and 4 Yb, and corners with 4 Ba and 2 Mn (Mn–Se–Mn 112°).", "It has no gap, as the valence and conduction bands overlap, by at least 0.03 eV. r²SCAN puts ytterbium's filled 4f states too high, which often closes a gap. In that functional the crystal's electrons nearly fill whole bands, so the real one may well be a semiconductor.", "With spin–orbit coupling it has no gap, as the valence and conduction bands touch. Without it there is none, as they touch."]}, "run_times": {"relaxation_and_ground_state": ["The learned potential PET-OMat, first guess at the structure, which DFT may not use (12 atoms): 11 s on 4 vCPUs (AMD EPYC).", "r²SCAN+rVV10 single point (12 atoms, 48 k-points, spin-polarised): 39 s on 4 vCPUs (Intel Xeon).", "r²SCAN+rVV10 single point, 14 runs (spin-polarised): from 16 s (12 atoms, 144 k-points, light settings) to 96 s (24 atoms, 144 k-points) on 16 vCPUs (Intel Xeon), summing to 9.3 min.", "r²SCAN+rVV10 relaxation, 2 runs (spin-polarised): 39 s (12 atoms, 144 k-points, 6 steps) and 80 s (24 atoms, 60 k-points, 5 steps) on 16 vCPUs (Intel Xeon).", "r²SCAN+rVV10 single point with band energies, 3 runs (24 atoms, 144 k-points, spin-polarised): from 2.1 min (bands at 20 k-points) to 3.5 min (bands at 128 k-points) on 16 vCPUs (Intel Xeon), summing to 8.3 min.", "r²SCAN+rVV10 single point with density of states (24 atoms, 36 k-points, 288-point k-mesh for the density of states, spin-polarised): 6.7 min on 16 vCPUs (Intel Xeon).", "r²SCAN+rVV10+SOC single point with density of states (24 atoms, 36 k-points, 288-point k-mesh for the density of states): 6.3 min on 16 vCPUs (Intel Xeon).", "r²SCAN+rVV10+SOC single point with band energies (24 atoms, 36 k-points, bands at 16 k-points): 4.8 min on 16 vCPUs (Intel Xeon).", "Together these used 10 vCPU-hours."]}}